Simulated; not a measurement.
{"material": "amorphous SiO₂/largely crystalline HfO₂ with an oxide layer of 75% Rb and 25% Ti", "family": "dipole layers between amorphous silica and largely crystalline hafnia", "design": {"dopant": "Ti", "codopant": "Rb", "share": 75}, "added_cations_1e14_per_cm2": {"Rb": 5.44, "Ti": 1.81}, "method": "Learned potentials made this structure. NEP89 quenched the two films, and PET-MAD relaxed them, and then, with every mass set to 25 u, melted the middle of the stack at 5000 K, held it at 3200 K for 4.5 ps, cooled it to 1400 K in 9 ps and then to 100 K, and relaxed it. r²SCAN at 500 eV (PAW, Γ point, dipole correction) then relaxed it for up to 12 steps, towards 0.12 eV/Å. Atoms tagged 0 stayed where the potentials put them, and those tagged 2 moved as one body. The undoped stacks' and crystalline oxides' values were calculated beforehand in the DFT code, with the same PAW files. A threshold shift is the vacuum step of a blank, which is the same stack with a layer of HfO₂, less this stack's.", "check_against_measurements": "This method missed its check: for six elements, differences between mean shifts were 0.32 V off, where 0.25 was allowed and predicting no change gives 0.44. That supports a large change's direction, and not its size. The other quantities are unchecked. No measured shift was compared for Rb. Measured with Ti alone, in other stacks: about +0.25 V for 1 nm of its oxide (Maeng et al., Applied Physics Letters 96, 082905, 2010).", "limits": "There is no silicon channel, gate metal or fixed charge, and the layer was put at the interface by hand. The potentials have no explicit long-range electrostatics. PET-MAD's energies favour large dipoles more than r²SCAN's do, so it probably exaggerates differences between layers. The slab's free faces can set its gap. The melt's height is fixed by an assumed volume for each oxide, which the added thickness mostly repeats.", "note": "This is one small glass. Its step scatters from glass to glass by 0.6 to 1.2 V, depending on the layer, so only the mean of many is a prediction. A state's shares are as the DFT code divides it among the atoms, and another division would give other shares.", "zero_of_the_shifts": "The blank only adds HfO₂ to HfO₂, which should shift nothing, yet its vacuum step lies 0.26 ± 0.05 V from that of the stack with no layer, for an unknown cause. So the zero of these shifts is unsure by about that much, and those from the blank were mostly more negative than the measured ones.", "threshold_shift_of_all_cells_V": {"mean": -1.564, "standard_error": 0.106, "cells": 126, "mean_from_the_stack_with_no_layer": -1.302}, "r2SCAN": {"vacuum_step_hafnia_less_silica_eV": -0.716, "slab_gap_eV": 2.912, "highest_filled_state_shares": {"O": 0.94, "Si": 0.02, "Hf": 0.01, "Ti": 0.0, "Rb": 0.02}, "lowest_empty_state_shares": {"O": 0.19, "Si": 0.02, "Hf": 0.0, "Ti": 0.78, "Rb": 0.0}, "threshold_shift_V": -0.892, "largest_force_left_eV_per_angstrom": 0.105, "dopants": {"Rb": {"effective_coordination_number": 5.41, "oxygen_bond_angstrom": 2.908, "share_of_its_oxygens_on_Si": 0.64, "share_of_its_oxygens_on_Hf": 0.46}, "Ti": {"effective_coordination_number": 4.81, "oxygen_bond_angstrom": 1.92, "share_of_its_oxygens_on_Si": 0.45, "share_of_its_oxygens_on_Hf": 0.55}}, "Si_O_Si_bridges": 44, "oxygens_on_one_Si": 9, "O_O_bonds": 0}, "structure_from_the_learned_potentials": {"cell_angstrom": [10.5, 10.5, 29.0], "elements": "O O O Si O Si O Si O O O Si Si O Si O Si O O Si O O O Si Si O O O Si Si O Si O Si O Si O Si O Si O O Si O Si O O O O Si O O O O O O O O O O Si O Si O Si O O O O O Si O Hf Hf O Hf O O O O O O Hf O Hf Hf O Hf O Hf O O O O O Hf Hf Hf O O Hf O Hf O O O O Hf Hf O O O Hf O O O Hf O O Hf O O O Hf O O O O O O Hf O Hf O O O Hf O O Hf O O Hf O O O O O Ti Rb O Rb Rb O Rb O Ti Rb Rb", "tags": "111010011010001111101001000000111001010101100100101101010011110010001110222112122122121111221112111212121121212122121122212221212111212212121221111111111111111", "positions_angstrom": [[2.674, 5.798, 9.839], [5.684, 2.815, 10.624], [4.563, 0.478, 9.751], [3.048, 6.274, 8.36], [5.797, 6.04, 9.876], [3.704, 4.766, 5.894], [3.866, 1.414, 7.405], [7.408, 0.817, 12.609], [0.69, 9.367, 12.033], [5.513, 8.206, 5.28], [6.417, 7.419, 12.022], [8.765, 9.824, 6.212], [5.03, 0.634, 8.222], [2.208, 0.648, 5.456], [2.251, 9.247, 11.446], [6.743, 10.058, 11.679], [5.665, 7.322, 8.875], [8.712, 8.383, 11.235], [9.0, 1.782, 9.552], [8.962, 6.721, 6.404], [4.331, 5.783, 12.036], [8.94, 5.704, 7.683], [10.147, 10.12, 5.368], [2.864, 6.096, 11.412], [7.987, 1.631, 8.199], [7.657, 6.452, 5.433], [0.04, 3.918, 8.84], [5.44, 9.821, 7.33], [5.764, 9.775, 5.723], [8.961, 4.293, 8.48], [2.144, 9.488, 9.839], [7.098, 8.616, 11.122], [1.09, 1.4, 9.105], [3.611, 1.467, 5.804], [2.461, 5.691, 5.291], [5.832, 5.984, 11.492], [8.666, 0.412, 7.402], [1.721, 3.379, 12.176], [1.766, 6.825, 7.538], [1.002, 10.272, 9.001], [6.324, 6.992, 7.477], [8.063, 4.207, 9.896], [0.931, 4.511, 14.841], [6.371, 1.542, 8.272], [6.106, 6.777, 5.872], [9.051, 0.325, 12.11], [8.414, 3.063, 7.55], [5.112, 5.533, 5.468], [3.277, 10.262, 12.118], [1.471, 6.856, 5.929], [6.485, 8.5, 9.625], [10.106, 9.846, 9.711], [4.819, 0.511, 5.128], [2.475, 5.061, 15.122], [8.879, 8.308, 6.808], [6.808, 4.813, 12.011], [3.632, 4.993, 7.515], [3.628, 3.132, 5.482], [2.581, 7.654, 11.753], [0.491, 2.867, 11.204], [9.758, 9.664, 11.284], [7.642, 0.354, 14.189], [1.202, 9.896, 5.874], [1.726, 8.403, 5.395], [7.09, 3.453, 11.084], [1.096, 9.805, 7.479], [4.09, 7.516, 8.558], [7.354, 10.024, 5.396], [7.801, 2.399, 12.101], [1.852, 5.011, 12.036], [0.018, 2.469, 9.688], [10.402, 6.494, 5.662], [4.068, 9.392, 23.438], [9.325, 9.387, 23.45], [5.215, 0.638, 23.872], [2.776, 9.514, 19.542], [4.517, 7.263, 16.299], [0.289, 2.386, 22.054], [6.866, 4.226, 20.203], [5.54, 5.89, 22.053], [5.211, 4.141, 23.868], [9.357, 0.465, 19.707], [4.064, 5.888, 23.438], [8.071, 2.387, 21.867], [5.72, 0.481, 18.525], [1.406, 0.638, 22.336], [4.43, 6.226, 18.654], [7.597, 10.052, 16.054], [3.932, 0.933, 19.244], [8.359, 5.91, 19.605], [0.292, 9.388, 22.055], [8.066, 5.89, 21.867], [2.1, 7.645, 20.101], [9.37, 4.097, 19.941], [9.471, 5.596, 17.913], [1.401, 7.637, 22.332], [3.559, 5.606, 16.676], [2.686, 2.397, 19.756], [7.03, 8.178, 16.036], [2.775, 0.643, 23.811], [0.126, 0.702, 18.209], [10.468, 7.633, 23.866], [2.833, 5.784, 19.748], [5.21, 7.639, 23.869], [1.226, 3.242, 13.723], [1.589, 0.641, 20.247], [8.029, 0.639, 23.829], [5.87, 7.665, 17.774], [4.065, 2.388, 23.44], [7.175, 9.449, 18.183], [2.814, 5.885, 21.849], [9.371, 2.422, 18.056], [1.402, 4.136, 22.333], [2.82, 9.399, 21.85], [1.548, 4.163, 20.169], [5.546, 9.391, 22.059], [8.153, 2.452, 19.704], [9.452, 7.664, 19.616], [2.771, 4.14, 23.806], [9.323, 2.384, 23.45], [0.286, 5.886, 22.05], [6.467, 2.525, 18.433], [8.026, 7.639, 23.824], [6.656, 4.139, 22.349], [10.468, 4.135, 23.868], [1.49, 2.282, 18.166], [2.818, 2.386, 21.849], [0.366, 3.762, 16.163], [2.772, 7.64, 23.801], [9.498, 10.374, 16.719], [8.287, 9.18, 19.859], [6.843, 5.825, 18.141], [9.32, 5.885, 23.449], [5.929, 0.525, 16.541], [8.025, 4.138, 23.823], [8.075, 9.396, 21.868], [0.171, 4.073, 18.185], [10.472, 0.636, 23.87], [4.611, 9.089, 18.663], [6.66, 0.64, 22.353], [6.888, 7.63, 20.168], [5.545, 2.389, 22.06], [6.655, 7.64, 22.35], [1.939, 5.46, 17.939], [5.654, 1.301, 12.785], [1.537, 9.724, 18.047], [10.413, 5.608, 14.342], [4.92, 4.199, 16.885], [4.526, 1.433, 11.382], [4.849, 8.829, 14.002], [3.092, 2.583, 11.893], [9.675, 5.842, 11.814], [4.163, 2.293, 14.958], [4.1, 3.906, 19.61], [7.974, 4.962, 15.572], [6.851, 0.643, 20.227], [5.663, 4.279, 18.638], [0.203, 7.621, 16.709], [0.186, 0.79, 14.274]]}, "structure_after_r2SCAN": {"cell_angstrom": [10.5, 10.5, 29.0], "elements": "O O O Si O Si O Si O O O Si Si O Si O Si O O Si O O O Si Si O O O Si Si O Si O Si O Si O Si O Si O O Si O Si O O O O Si O O O O O O O O O O Si O Si O Si O O O O O Si O Hf Hf O Hf O O O O O O Hf O Hf Hf O Hf O Hf O O O O O Hf Hf Hf O O Hf O Hf O O O O Hf Hf O O O Hf O O O Hf O O Hf O O O Hf O O O O O O Hf O Hf O O O Hf O O Hf O O Hf O O O O O Ti Rb O Rb Rb O Rb O Ti Rb Rb", "tags": "111010011010001111101001000000111001010101100100101101010011110010001110222112122122121111221112111212121121212122121122212221212111212212121221111111111111111", "positions_angstrom": [[2.672, 5.811, 9.838], [5.579, 2.88, 10.559], [4.559, 0.467, 9.744], [3.048, 6.274, 8.36], [5.76, 6.029, 9.875], [3.704, 4.766, 5.894], [3.866, 1.414, 7.405], [7.349, 0.83, 12.536], [0.646, 9.387, 12.028], [5.513, 8.206, 5.28], [6.402, 7.397, 12.022], [8.765, 9.824, 6.212], [5.03, 0.634, 8.222], [2.208, 0.648, 5.456], [2.203, 9.281, 11.444], [6.696, 10.018, 11.696], [5.659, 7.313, 8.876], [8.693, 8.375, 11.236], [8.995, 1.783, 9.544], [8.962, 6.721, 6.404], [4.285, 5.814, 12.047], [8.94, 5.704, 7.683], [10.147, 10.12, 5.368], [2.825, 6.135, 11.41], [7.987, 1.631, 8.199], [7.657, 6.452, 5.433], [0.04, 3.918, 8.84], [5.44, 9.821, 7.33], [5.764, 9.775, 5.723], [8.961, 4.293, 8.48], [2.113, 9.484, 9.832], [7.081, 8.594, 11.13], [1.077, 1.396, 9.117], [3.611, 1.467, 5.804], [2.461, 5.691, 5.291], [5.785, 5.98, 11.491], [8.666, 0.412, 7.402], [1.643, 3.447, 12.182], [1.766, 6.825, 7.538], [0.979, 10.269, 9.0], [6.324, 6.992, 7.477], [8.016, 4.213, 9.863], [0.761, 4.695, 14.755], [6.371, 1.542, 8.272], [6.106, 6.777, 5.872], [8.994, 0.335, 12.056], [8.414, 3.063, 7.55], [5.112, 5.533, 5.468], [3.198, 10.336, 12.091], [1.471, 6.856, 5.929], [6.49, 8.478, 9.626], [10.078, 9.83, 9.691], [4.819, 0.511, 5.128], [2.293, 5.265, 15.017], [8.879, 8.308, 6.808], [6.745, 4.793, 11.997], [3.632, 4.993, 7.515], [3.628, 3.132, 5.482], [2.56, 7.695, 11.742], [0.44, 2.88, 11.207], [9.723, 9.666, 11.266], [7.566, 0.46, 14.123], [1.202, 9.896, 5.874], [1.726, 8.403, 5.395], [7.004, 3.467, 11.019], [1.096, 9.805, 7.479], [4.09, 7.516, 8.558], [7.354, 10.024, 5.396], [7.726, 2.386, 11.987], [1.779, 5.072, 12.003], [0.005, 2.469, 9.691], [10.402, 6.494, 5.662], [3.782, 9.636, 23.302], [9.039, 9.632, 23.314], [4.929, 0.884, 23.736], [2.54, 9.758, 19.404], [4.316, 7.506, 16.208], [0.003, 2.632, 21.918], [6.603, 4.466, 20.079], [5.255, 6.135, 21.917], [4.925, 4.386, 23.732], [9.099, 0.718, 19.62], [3.778, 6.133, 23.302], [7.785, 2.632, 21.732], [5.468, 0.716, 18.387], [1.12, 0.884, 22.2], [4.224, 6.454, 18.555], [7.418, 10.218, 16.008], [3.689, 1.169, 19.129], [8.124, 6.156, 19.49], [0.006, 9.633, 21.919], [7.78, 6.135, 21.731], [1.86, 7.889, 19.947], [9.111, 4.342, 19.833], [9.275, 5.866, 17.825], [1.115, 7.882, 22.196], [3.359, 5.851, 16.56], [2.458, 2.642, 19.628], [6.871, 8.344, 15.981], [2.489, 0.888, 23.675], [-0.073, 0.956, 18.159], [10.182, 7.878, 23.73], [2.598, 6.034, 19.614], [4.925, 7.884, 23.733], [1.089, 3.366, 13.708], [1.306, 0.888, 20.09], [7.743, 0.884, 23.693], [5.657, 7.89, 17.708], [3.78, 2.633, 23.304], [6.926, 9.695, 18.079], [2.528, 6.13, 21.713], [9.168, 2.662, 17.964], [1.116, 4.382, 22.197], [2.534, 9.644, 21.715], [1.293, 4.412, 20.028], [5.26, 9.636, 21.923], [7.908, 2.685, 19.576], [9.199, 7.92, 19.537], [2.485, 4.385, 23.671], [9.037, 2.629, 23.314], [0.0, 6.13, 21.914], [6.244, 2.759, 18.298], [7.74, 7.884, 23.688], [6.37, 4.384, 22.214], [10.182, 4.38, 23.732], [1.286, 2.535, 18.036], [2.532, 2.631, 21.714], [0.15, 4.01, 16.083], [2.486, 7.886, 23.665], [9.288, 10.579, 16.695], [8.04, 9.441, 19.749], [6.631, 6.038, 18.017], [9.034, 6.13, 23.313], [5.737, 0.731, 16.402], [7.739, 4.383, 23.688], [7.789, 9.641, 21.732], [-0.048, 4.324, 18.104], [10.186, 0.881, 23.735], [4.369, 9.334, 18.533], [6.374, 0.885, 22.217], [6.618, 7.877, 20.006], [5.259, 2.634, 21.924], [6.37, 7.885, 22.214], [1.73, 5.71, 17.809], [5.579, 1.319, 12.682], [1.345, 9.983, 17.891], [10.269, 5.781, 14.18], [4.708, 4.442, 16.755], [4.427, 1.49, 11.338], [4.794, 8.975, 13.932], [3.022, 2.66, 11.93], [9.621, 5.844, 11.678], [4.146, 2.52, 14.838], [3.852, 4.142, 19.467], [7.815, 5.286, 15.478], [6.577, 0.878, 20.095], [5.436, 4.517, 18.516], [0.02, 7.854, 16.557], [0.022, 0.943, 14.272]]}, "run_times": ["melt and quench of 2 cells with the learned potential PET-MAD, 64 runs (159 atoms): 2,963 to 5,869 s each on 4 vCPUs (AMD EPYC, Intel Xeon).", "r²SCAN relaxation, 126 runs (159 atoms): 98 to 1,283 s each on 16 vCPUs (AMD EPYC, Intel Xeon).", "HSE06 single point, 4 runs (159 atoms): 597 to 708 s each on 16 vCPUs (AMD EPYC)."]}